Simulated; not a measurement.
{"formula": "CsSbF6", "space_group": "R-3", "property": "infrared spectrum", "method": {"name": "r²SCAN, from the harmonic vibrations at Γ and the Born charges", "program": "dft", "known_error": "In our tests of r²SCAN on 200 measured infrared and Raman lines of 41 crystals, half of the frequencies were within 1.6% and nine in ten within 7%, soft ones worst, but no intensity was compared with a measurement."}, "notes": ["By symmetry, the optical modes are 3Ag + 3Eg, seen in Raman spectra alone; and 4Au + 4Eu, seen in infrared spectra alone.", "Only a few kinds of bond are examined in naming a mode's motion, so it may also stretch others.", "The lines are at their harmonic, transverse frequencies. Stability away from Γ wasn't calculated. Intensities are areas, averaged over directions and for a mole of the formula as it's written. A relative one has the largest as 100, and is null where symmetry forbids the line. Brackets give the direction of the field that is absorbed. Only the main shares of the kinetic energy are given.", "The values leave out spin–orbit coupling.", "The remaining notes are on the crystal's structure and ground state.", "The gap of a halide in r²SCAN is typically 25 to 35% too narrow, by our tests."], "values": {"infrared_active_lines": 8, "strongest_line_cm-1": 633, "its_intensity_km_per_mol": 546, "total_intensity_km_per_mol": 1242, "highest_polar_longitudinal_frequency_cm-1": 674, "lines": [{"frequency_cm-1": 68, "symmetry": "Eu (⊥ c)", "relative_intensity": 9, "raman_active": false, "kinetic_energy": "Cs 64%, F 19%, Sb 17%"}, {"frequency_cm-1": 70, "symmetry": "Au (∥ c)", "relative_intensity": 5, "raman_active": false, "kinetic_energy": "Cs 64%, F 20%, Sb 16%"}, {"frequency_cm-1": 76, "symmetry": "Eg", "relative_intensity": null, "raman_active": true, "kinetic_energy": "F 100%", "motion": "turns SbF₆ groups"}, {"frequency_cm-1": 76, "symmetry": "Ag", "relative_intensity": null, "raman_active": true, "kinetic_energy": "F 100%", "motion": "turns SbF₆ groups"}, {"frequency_cm-1": 172, "symmetry": "Au (∥ c)", "relative_intensity": 0, "raman_active": false, "kinetic_energy": "F 100%", "motion": "bends SbF₆ groups"}, {"frequency_cm-1": 182, "symmetry": "Eu (⊥ c)", "relative_intensity": 0, "raman_active": false, "kinetic_energy": "F 99%", "motion": "bends SbF₆ groups"}, {"frequency_cm-1": 261, "symmetry": "Eu (⊥ c)", "relative_intensity": 40, "raman_active": false, "kinetic_energy": "F 72%, Sb 28%", "motion": "bends SbF₆ groups"}, {"frequency_cm-1": 268, "symmetry": "Ag", "relative_intensity": null, "raman_active": true, "kinetic_energy": "F 100%", "motion": "bends SbF₆ groups"}, {"frequency_cm-1": 276, "symmetry": "Au (∥ c)", "relative_intensity": 24, "raman_active": false, "kinetic_energy": "F 71%, Sb 29%", "motion": "bends SbF₆ groups"}, {"frequency_cm-1": 277, "symmetry": "Eg", "relative_intensity": null, "raman_active": true, "kinetic_energy": "F 100%", "motion": "bends SbF₆ groups"}, {"frequency_cm-1": 559, "symmetry": "Eg", "relative_intensity": null, "raman_active": true, "kinetic_energy": "F 100%", "motion": "stretches Sb–F antisymmetrically"}, {"frequency_cm-1": 626, "symmetry": "Ag", "relative_intensity": null, "raman_active": true, "kinetic_energy": "F 100%", "motion": "stretches Sb–F symmetrically"}, {"frequency_cm-1": 633, "symmetry": "Eu (⊥ c)", "relative_intensity": 100, "raman_active": false, "kinetic_energy": "F 79%, Sb 21%", "motion": "stretches Sb–F antisymmetrically"}, {"frequency_cm-1": 636, "symmetry": "Au (∥ c)", "relative_intensity": 50, "raman_active": false, "kinetic_energy": "F 78%, Sb 22%", "motion": "stretches Sb–F antisymmetrically"}]}, "structure": {"cell": {"a": 7.867, "c": 8.088}, "sites": [["Cs", "3a", 0, 0, 0], ["Sb", "3b", 0, 0, 0.5], ["F", "18f", 0.051, 0.2156, 0.6376]], "relaxed_in": "r²SCAN", "starting_structure": "a measured one from the Crystallography Open Database"}, "ground_state": {"method": "r²SCAN", "program": "dft", "energy_above_hull_meV_per_atom": 0, "magnetic_order": "none"}, "notes_on_the_results": {"notes": ["The Born charges, as means over directions and each element's atoms, are 1.34 for Cs, 4.01 for Sb and −0.89 for F. A line's dipole needn't follow from the mean Born charges, since their principal values run from −1.31 to −0.63 for F."]}, "run_times": {"this_property": ["r²SCAN DFPT Γ-point phonons, permittivity and Born charges with their ground state (8 atoms, 81 k-points, further k-points of its own for the field's response): 20 s on 16 vCPUs (AMD EPYC)."]}}